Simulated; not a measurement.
{"formula": "K2SnSeS", "space_group": "P2_1/m", "property": "Mössbauer parameters", "of": {"nucleus": "119Sn"}, "method": {"name": "r²SCAN+rVV10", "program": "dft", "known_error": "In our tests its isomer shifts missed 27 measured ones by 0.12 mm/s on average, and its splittings were typically a quarter off, and too large for tin(II)."}, "notes": ["The parameters are for atoms at rest. Velocities are for the γ ray of 23.87 keV. The splitting has the sign of eQVzz, for the excited level's tabulated quadrupole moment Q of −132 mb (Stone, IAEA, INDC(NDS)-0833, 2021).", "The isomer shift is against CaSnO₃ or SnO₂, from the density at the nucleus by a straight line that is fitted to the measured shifts of 27 sites. How well it ranks similar crystals hasn't been tested.", "Spin–orbit coupling is left out, which can move the gradients at and beside Sn. In our tests it moved some heavy elements' by next to nothing, and Bi's in Bi₂Se₃ by over half.", "The remaining notes are on the crystal's structure and ground state.", "The gap in r²SCAN+rVV10 is typically 20 to 30% too narrow, by our tests."], "structure": {"cell": {"a": 7.021, "b": 4.147, "c": 11.632, "beta": 103.78}, "sites": [["K", "2e", 0.1871, 0.25, 0.378], ["K", "2e", 0.7781, 0.25, 0.9998], ["Sn", "2e", 0.3385, 0.25, 0.7651], ["Se", "2e", 0.6987, 0.25, 0.3892], ["S", "2e", 0.015, 0.25, 0.8134]], "relaxed_in": "r²SCAN+rVV10", "starting_structure": "a calculated one from the Alexandria database"}, "values": {"sites": {"Sn": {"isomer_shift_mm_per_s": 2.51, "quadrupole_splitting_mm_per_s": 1.63, "Vzz_1e21_V_per_m2": -19.2, "asymmetry": 0.39, "Vzz_axis": "at 44° to its shortest bond (to S)"}}}, "ground_state": {"method": "r²SCAN+rVV10", "program": "dft", "energy_above_hull_meV_per_atom": 86, "magnetic_order": "none"}, "notes_on_the_results": {"notes": ["By Löwdin's projections, Sn's valence shell holds 1.63 s and 2.17 p electrons, of which the p orbital along the axis of Vzz holds 0.92 electrons, and the two across it 0.63 each on average. These counts move charge from anions to cations, so they compare only between sites with like neighbours, and to about 0.03 electron. In our tests such counts followed large changes of a gradient, but not always those of about 10%. In a few test crystals an s electron was worth about +3.6 mm/s of shift, and a p electron −0.4."]}, "run_times": {"this_property": ["r²SCAN+rVV10 single point with electric field gradients (10 atoms, 120 k-points): 10 s on 16 vCPUs (Intel Xeon).", "r²SCAN+rVV10 single point (10 atoms, 120 k-points): 18 s on 16 vCPUs (Intel Xeon).", "Together these used 7.5 vCPU-minutes."]}}